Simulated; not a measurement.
{"formula": "Co2MnSe4", "space_group": "Fd-3m", "property": "effective masses", "method": {"name": "r²SCAN without spin–orbit coupling or phonons, as the bare bands' conductivity masses, averaged over each edge's carriers at 300 K", "program": "The DFT code and BoltzTraP2 26.3.1", "known_error": "We have no test on magnets or on bands as narrow as its holes', whose masses depend strongly on the functional, and whose real carriers often hop as small polarons."}, "notes": ["The distance to the next band is the least at one k-point, among the states within 0.1 eV of the edge.", "The moments are held in their order, which a real crystal may have lost at 300 K. Another order, even of nearly the same energy, can halve or double a heavy mass.", "Coordinates of k are in the reciprocal axes of the conventional cell.", "The remaining notes are on the crystal's structure and ground state.", "r²SCAN can choose the wrong magnetic order, or give one to a crystal that really has none."], "caution": "Some of these results are doubtful; see the notes after them.", "values": {"electron_mass_mₑ": 0.85, "electron_density_of_states_mass_mₑ": 1.8, "effective_density_of_conduction_states_at_300_K_per_cm3": 6.1e+19, "conduction_bottom_at": "X", "distance_to_the_next_conduction_band_of_its_spin_eV": 0.08, "hole_mass_mₑ": 4.6, "hole_density_of_states_mass_mₑ": 19, "effective_density_of_valence_states_at_300_K_per_cm3": 2.1e+21, "valence_top_at": "near k = (0.33, 0.33, 0)", "distance_to_the_next_valence_band_of_its_spin_eV": 0.0}, "structure": {"origin_choice": 2, "cell": {"a": 10.179}, "sites": [["Co", "16c", 0, 0, 0], ["Mn", "8b", 0.375, 0.375, 0.375], ["Se", "32e", 0.2349, 0.2349, 0.2349]], "relaxed_in": "r²SCAN", "starting_structure": "a calculated one from the Alexandria database"}, "ground_state": {"method": "r²SCAN", "program": "dft", "energy_above_hull_meV_per_atom": 28, "magnetic_order": "antiferromagnetic"}, "notes_on_the_results": {"notes": ["HSE06 puts the valence top at Γ, so the holes' masses may differ from these.", "The gap of these bands, 0.75 eV, is well under HSE06's, 1.29, but HSE06 can overstate the gaps of such compounds, so either may be the nearer.", "The remaining notes are on the crystal's structure and ground state.", "Without a U, the gap in r²SCAN of a compound with moments on an open d shell can be several times too narrow."]}, "run_times": {"this_property": ["r²SCAN single point with band energies, 2 runs (14 atoms, 5×5×5 k-mesh, spin-polarised): 23 s (bands at 1 k-point) and 37 s (bands at 16 k-points) on 4 vCPUs (AMD EPYC).", "r²SCAN single point with band energies, 4 runs (14 atoms, 5×5×5 k-mesh, spin-polarised): from 38 s (bands at 96 k-points) to 98 s (bands at 320 k-points) on 16 vCPUs (AMD EPYC), summing to 5.2 min.", "BoltzTraP2, band interpolation and Boltzmann transport (14 atoms, 18 bands, 320 irreducible k-points): 8 s on 4 vCPUs (Intel Xeon).", "Together these used 88 vCPU-minutes."]}}